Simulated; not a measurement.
{"property": "core-level binding energies and their shifts (XPS)", "surface": "bare W(110)", "species": "What this step leaves on the surface.", "step": "Further dissociation, on bare W(110): first WF₆ dissociates at its bond to F; then the fragment gives F to the face; and in this step the fragment gives F to the face", "equation": "WF₄* → WF₃* + F*", "notation": "A star marks what is bound to the surface.", "molecules": ["WF₆, tungsten hexafluoride"], "structure_from": "r²SCAN+rVV10 in our DFT code relaxed it, after a search with a learned potential. In that functional the step's energy is -0.31 eV, where a negative one is downhill. That doesn't show that the step occurs, and the product may have lower forms.", "series": ["Core levels after a step on several surfaces: first WF₆ dissociates at its bond to F; then the fragment gives F to the face; and in this step the fragment gives F to the face, changing the surface", "Core levels after a step on bare W(110): WF₆ loses one F after another, the first as it arrives from the gas, changing the number of ligands already lost"], "slab": "The slab was cut from the bulk crystal, with 4 atomic layers. The lowest 2 are held at the bulk's places. Here its cell has 65 W and 6 F in all, on 1.13 nm², which makes 0.88 of the added species per nm².", "definition": "A binding energy is the energy that takes one electron out of that atom's core shell, with the other electrons relaxed and the nuclei held, as in the main line of an X-ray photoelectron spectrum (XPS). It counts from the Fermi level. For a shift from a gas, the clean face's work function is added. A shift is this line less the other, so that a positive one is a higher binding energy. Its initial-state part is the change in the depth of the shell's Kohn–Sham level without a hole, and its final-state part is the rest, which is negative where the hole is better screened. Satellites, multiplets and vibrations are left out.", "method": "Plane-wave PAW DFT in VASP 6.6.1, in r²SCAN, RPBE and PBEsol, all on that one structure, with a cutoff of 450 eV, real-space projectors, Gaussian smearing of 0.15 eV, a Γ-centred 3×3 mesh, and the Coulomb kernel cut off across the vacuum. The PAW files are W_sv_GW and F. Each energy is the difference of two self-consistent total energies, with and without the hole (ΔSCF). The hole is spherical and has no spin, and the rest of the core is frozen. The runs have no spin. The electron goes to the Fermi level. Our own classical correction, for a charge and its mirror image with the calculated dipole, takes out the repulsion of the hole's periodic images. Charges are Bader's, from critic2, and count the hole's own. They're only a rough guide to a shift, since a hole makes its atom's basin swell, and the border between two atoms of one element moves easily. So a species' gain of Bader electrons overstates what the hole draws from the slab, most of all where its atom is bonded to the surface. A bond here is a distance within about 0.4 Å of the sum of two covalent radii.", "scale": "The calculation gives only differences, so each functional is made to match one measured line of each element, which no shift depends on: W 4f7/2 at 31.4 eV from the Fermi level in tungsten (as given by the X-Ray Data Booklet); F 1s at 694.31 eV in HF gas (as given by Beach, 1985).", "known_errors": "Our lab check was on faces of metals, clean and with atoms or small molecules. r²SCAN missed 19 measured shifts of the substrate's own top atoms by 0.07 eV on average, or 20% of their mean size (RPBE by 0.06 eV and PBEsol by 0.06 eV), and by 0.1 at most, and had the right sign in 15 of the 15 of 0.2 eV or more. It missed 34 binding energies by 0.20 eV on average, or 0.05% (RPBE by 0.26 eV and PBEsol by 0.27 eV), and by 0.7 at most. In a change of those from one species or surface to another it missed by 0.29 eV, or 23% of the changes' mean size. That met our own marks. It had no case like this one, with such a species on this sort of substrate, so these values' errors may be larger. A transition metal's own line in a compound is less sure: r²SCAN missed 6 measured shifts of Ti, Cr, Fe and Co between gases by 0.45 eV on average, or 18% (HSE06 by 0.30 eV). On the molecules by which we chose the PAW files, r²SCAN's shifts differed on average from those of all-electron PySCF, whose whole core relaxes, by 0.07 eV for W (1%; 4 molecules; 0.03 eV in the final-state part alone) and 0.03 eV for F (3%; 8 molecules; 0.01 eV in the final-state part alone). In tests on Al, Cu or Ru, a line moved by 0.02 eV on average and 0.07 at most with the holes twice as far apart, at the same coverage (6 holes, in PBEsol); by 0.01 eV on average and 0.02 at most with a finer k-mesh (6 holes, in PBEsol); by 0.04 eV on average and 0.14 at most with a cutoff of 600 eV and exact projectors (6 holes, in r²SCAN). At the top of a tall species the holes' distance moved one by 0.11 eV. No thicker slab of a metal was tested. No shift of a surface species from a free molecule was checked against measurements, and such a one also has the error of the face's vacuum level. The lines are for this coverage, and include the field of the species in the other cells. In three PBEsol tests outside metals, a quarter of the coverage moved a line by 0.14 to 0.37 eV, or 14 to 27% of the species' change to the vacuum level. A line also depends on its structure: bonds 0.02 Å shorter moved one molecule's Hf 4f by 0.22 eV.", "substrate": {"about": "Its own lines are of a hole in a supercell of 64 atoms of the bulk crystal, at the slab's calculated lattice. The scales' crystals have lattices of their own, so even a pure metal's line can differ a little from the one that sets its scale.", "binding_energy_eV": {"W 4f7/2": {"r²SCAN": 31.39, "RPBE": 31.39, "PBEsol": 31.39}}, "clean_face's_work_function_eV": {"r²SCAN": 4.92, "RPBE": 4.68, "PBEsol": 4.92}, "work_function_with_the_species_in_r²SCAN_eV": 5.68}, "lines": [{"line": "W 4f7/2", "atom": "W1", "which_is": "W in F3W, bonded to 3 F, and to 2 W of the surface", "atoms_like_it_with_itself": 1, "bond_lengths_ang": {"F": [1.9, 2.01, 2.01], "surface W": [2.57, 2.57]}, "height_over_the_clean_face's_outermost_heavy_atom_ang": 2.0, "binding_energy_eV": {"r²SCAN": 31.97, "RPBE": 31.92, "PBEsol": 31.92}, "shifts": [{"from": "the substrate's own line", "eV": {"r²SCAN": 0.58, "RPBE": 0.53, "PBEsol": 0.53}, "initial-state_part_in_r²SCAN_eV": 0.85, "final-state_part_in_r²SCAN_eV": -0.27}, {"from": "free WF6's W bonded to 6 F", "eV": {"r²SCAN": -8.99, "RPBE": -8.58, "PBEsol": -8.35}, "initial-state_part_in_r²SCAN_eV": -4.62, "final-state_part_in_r²SCAN_eV": -4.37}], "in_r²SCAN": {"bader_charge_without_and_with_the_hole_e": [1.25, 0.79], "species'_gain_of_bader_electrons_with_the_hole": 1.37, "correction_for_the_hole's_images_already_included_eV": 0.0}}, {"line": "F 1s", "atom": "F2", "which_is": "F, bonded to 2 W of the surface", "atoms_like_it_with_itself": 3, "bond_lengths_ang": {"surface W": [2.1, 2.12]}, "height_over_the_clean_face's_outermost_heavy_atom_ang": 1.6, "binding_energy_eV": {"r²SCAN": 684.42, "RPBE": 684.42, "PBEsol": 684.53}, "shifts": [{"from": "free WF6's F bonded to W", "eV": {"r²SCAN": -4.06, "RPBE": -4.04, "PBEsol": -3.89}, "initial-state_part_in_r²SCAN_eV": -0.94, "final-state_part_in_r²SCAN_eV": -3.12}], "in_r²SCAN": {"bader_charge_without_and_with_the_hole_e": [-0.71, -0.05], "species'_gain_of_bader_electrons_with_the_hole": 0.42, "range_of_the_like_atoms'_initial-state_shifts_from_this_one_eV": [-0.2, 0.05], "correction_for_the_hole's_images_already_included_eV": 0.0}}, {"line": "F 1s", "atom": "F3", "which_is": "F in F3W, bonded to W, and to W of the surface", "atoms_like_it_with_itself": 2, "bond_lengths_ang": {"W": [2.01], "surface W": [2.14]}, "height_over_the_clean_face's_outermost_heavy_atom_ang": 2.2, "binding_energy_eV": {"r²SCAN": 684.62, "RPBE": 684.63, "PBEsol": 684.75}, "shifts": [{"from": "free WF6's F bonded to W", "eV": {"r²SCAN": -3.86, "RPBE": -3.82, "PBEsol": -3.67}, "initial-state_part_in_r²SCAN_eV": -0.93, "final-state_part_in_r²SCAN_eV": -2.93}], "in_r²SCAN": {"bader_charge_without_and_with_the_hole_e": [-0.69, -0.04], "species'_gain_of_bader_electrons_with_the_hole": 0.72, "correction_for_the_hole's_images_already_included_eV": -0.01}}, {"line": "F 1s", "atom": "F4", "which_is": "F in F3W, bonded to W", "atoms_like_it_with_itself": 1, "bond_lengths_ang": {"W": [1.9]}, "height_over_the_clean_face's_outermost_heavy_atom_ang": 3.9, "binding_energy_eV": {"r²SCAN": 683.37, "RPBE": 683.48, "PBEsol": 683.53}, "shifts": [{"from": "free WF6's F bonded to W", "eV": {"r²SCAN": -5.11, "RPBE": -4.98, "PBEsol": -4.9}, "initial-state_part_in_r²SCAN_eV": -2.64, "final-state_part_in_r²SCAN_eV": -2.47}], "in_r²SCAN": {"bader_charge_without_and_with_the_hole_e": [-0.65, 0.01], "species'_gain_of_bader_electrons_with_the_hole": 0.94, "correction_for_the_hole's_images_already_included_eV": -0.11}}, {"line": "W 4f7/2", "atom": "W5", "which_is": "surface W bonded to 10 W, and to F of the species", "atoms_like_it_with_itself": 8, "bond_lengths_ang": {"W": "2.66 to 3.26", "species F": [2.11]}, "height_over_the_clean_face's_outermost_heavy_atom_ang": 0.0, "binding_energy_eV": {"r²SCAN": 31.41, "RPBE": 31.42, "PBEsol": 31.43}, "shifts": [{"from": "the substrate's own line", "eV": {"r²SCAN": 0.02, "RPBE": 0.02, "PBEsol": 0.04}, "initial-state_part_in_r²SCAN_eV": 0.19, "final-state_part_in_r²SCAN_eV": -0.17}], "in_r²SCAN": {"bader_charge_without_and_with_the_hole_e": [0.24, -0.3], "range_of_the_like_atoms'_initial-state_shifts_from_this_one_eV": [-0.07, 0.1], "correction_for_the_hole's_images_already_included_eV": 0.0}}, {"line": "W 4f7/2", "atom": "W6", "which_is": "surface W bonded to 10 W, and to W of the species", "atoms_like_it_with_itself": 2, "bond_lengths_ang": {"W": "2.67 to 3.26", "species W": [2.57]}, "height_over_the_clean_face's_outermost_heavy_atom_ang": 0.0, "binding_energy_eV": {"r²SCAN": 30.98, "RPBE": 31.0, "PBEsol": 31.01}, "shifts": [{"from": "the substrate's own line", "eV": {"r²SCAN": -0.41, "RPBE": -0.39, "PBEsol": -0.38}, "initial-state_part_in_r²SCAN_eV": -0.39, "final-state_part_in_r²SCAN_eV": -0.02}], "in_r²SCAN": {"bader_charge_without_and_with_the_hole_e": [0.01, -0.64], "correction_for_the_hole's_images_already_included_eV": 0.0}}], "agreement_of_the_functionals": {"shifts_whose_sign_they_agree_on": 6, "shifts_whose_sign_they_disagree_on": 0, "other_shifts_within_0.1_eV_of_zero_in_one_or_more": 1, "their_mean_span": "0.19 eV, or 6% of the shifts' mean size"}, "clean_face's_top_atoms'_binding_energies_in_r²SCAN_eV": ["W bonded to 10 W, 0.0 Å deep: 31.16", "W bonded to 14 W, 2.2 Å deep: 31.40"], "structure": {"about": "In Å, with z along the outward normal. The atoms with lines are numbered, and the rest of the species and the slab's nearest atoms follow.", "cell_ang": [[10.951, 0.0, 0.0], [-3.65, 10.325, 0.0], [0.0, 0.0, 21.0]], "atoms": ["W1 0.00 0.00 0.00", "F2 -6.75 -0.01 -0.34", "F3 1.63 -1.14 0.25", "F4 0.00 0.01 1.90", "W5 -3.62 -1.32 -1.92", "W6 -0.95 -1.32 -1.99", "F -4.17 0.00 -0.37", "F -1.63 1.15 0.24", "F -2.30 -5.15 -0.33", "W -6.44 -1.35 -1.92", "W -4.51 1.38 -1.93", "W -2.78 -3.85 -1.93", "W -7.32 1.30 -1.92", "W -1.75 -6.46 -1.92", "W -1.74 1.33 -1.88", "W 1.75 -1.30 -1.87", "W 0.96 1.32 -1.99", "W -1.86 -2.60 -4.17", "W -4.57 -2.58 -4.13", "W -2.74 0.00 -4.11", "W 0.01 0.00 -4.16", "W 0.06 -3.87 -2.01", "W 0.90 -2.58 -4.14", "W -5.47 0.00 -4.09", "W -8.24 3.84 -2.03", "W -5.50 -3.86 -1.99"]}, "run_times": ["the ground state of a slab in VASP, in PBEsol and then RPBE and then r²SCAN (71 atoms): 3,826 s on 16 vCPUs (Intel Xeon).", "a core hole of a slab in VASP, in PBEsol and then RPBE and then r²SCAN, 6 runs (71 atoms): 3,384 to 12,015 s each on 16 vCPUs (AMD EPYC)."]}